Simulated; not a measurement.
{"formula": "Ba4SnF10", "space_group": "I4/m", "property": "Seebeck coefficient against doping and temperature", "of": {"carriers": "electrons"}, "method": {"name": "Boltzmann equation at a constant relaxation time, on r²SCAN's bands with spin–orbit coupling", "program": "The DFT code and BoltzTraP2 26.3.1", "known_error": "In our only tests with gaps over 1 eV in r²SCAN, on three oxides and TiCoSb, whose gaps reach 2.2 eV, it fell short of all 14 measured coefficients, typically by a third."}, "notes": ["BoltzTraP2 interpolated the bands from 81 k-points that symmetry leaves distinct, and misses further points near the edges by about 1 meV.", "Each mass is that of one parabolic band with as many electrons and the same conductivity or Seebeck coefficient.", "The values without an axis are for grains of all orientations side by side.", "While one sign of carrier conducts, the coefficient depends on how the relaxation time changes with energy, and not on its length. The second set of values has scattering in proportion to the density of states, which in doped crystals missed measurements by more, nearly always falling short, and sometimes had the wrong sign.", "The highest power factor is sought among the dopings of 10¹⁷ to 10²¹ per cm³ that give the coefficient the carriers' own sign, and leave the Fermi level within 0.5 eV of the gap.", "Doping only moves the Fermi level in the static crystal's bands, which is crude at 10²¹ per cm³. Phonon drag and polarons are left out, and whether the crystal can be so doped or so heated isn't calculated.", "The remaining notes are on the crystal's structure and ground state.", "The gap of a halide in r²SCAN is typically 25 to 35% too narrow, by our tests."], "structure": {"cell": {"a": 9.671, "c": 6.123}, "sites": [["Ba", "8h", 0.2023, 0.3993, 0], ["Sn", "2a", 0, 0, 0], ["F", "4d", 0, 0.5, 0.25], ["F", "16i", 0.097, 0.1936, 0.2411]], "relaxed_in": "r²SCAN", "starting_structure": "a calculated one from the Alexandria database"}, "values": {"net_doping_per_cm3": [1e+18, 1e+19, 1e+20, 1e+21], "seebeck_coefficient_microvolt_per_K": {"300 K": [-617, -420, -231, -85], "600 K": [-709, -511, -314, -124], "900 K": [-743, -544, -346, -146]}, "seebeck_coefficient_with_scattering_by_density_of_states_microvolt_per_K": {"300 K": [-540, -342, -153, -1], "600 K": [-649, -451, -255, -81], "900 K": [-710, -511, -314, -130]}, "seebeck_coefficient_by_axis_microvolt_per_K": {"a": {"300 K": [-610, -413, -223, -75], "600 K": [-704, -506, -309, -121], "900 K": [-742, -544, -345, -148]}, "c": {"300 K": [-629, -432, -244, -98], "600 K": [-717, -519, -321, -127], "900 K": [-744, -545, -347, -144]}}, "conductivity_over_relaxation_time_1e18_per_ohm_m_s": {"300 K": [0.015, 0.15, 1.4, 9.0], "600 K": [0.008, 0.079, 0.77, 5.7], "900 K": [0.0052, 0.052, 0.5, 4.1]}, "conductivity_over_relaxation_time_by_axis_1e18_per_ohm_m_s": {"a": {"300 K": [0.015, 0.14, 1.4, 7.8], "600 K": [0.0072, 0.072, 0.69, 5.0], "900 K": [0.0046, 0.046, 0.45, 3.6]}, "c": {"300 K": [0.017, 0.17, 1.6, 11], "600 K": [0.0095, 0.095, 0.92, 7.2], "900 K": [0.0063, 0.063, 0.61, 5.0]}}, "fermi_level_above_the_conduction_band_bottom_eV": {"300 K": [-0.12, -0.06, 0.0, 0.09], "600 K": [-0.32, -0.2, -0.08, 0.05], "900 K": [-0.54, -0.36, -0.18, 0.01]}, "conductivity_mass_in_electron_masses": {"300 K": [1.8, 1.9, 2.0, 3.1], "600 K": [3.5, 3.5, 3.7, 4.9], "900 K": [5.5, 5.5, 5.6, 6.9]}, "seebeck_mass_in_electron_masses": {"300 K": [2.6, 2.6, 2.7, 3.0], "600 K": [2.7, 2.7, 2.6, 2.3], "900 K": [2.3, 2.3, 2.3, 2.0]}, "highest_power_factor_over_relaxation_time_1e10_W_per_m_K2_s": {"300 K": 8.9, "600 K": 11, "900 K": 9.8}, "doping_at_that_power_factor_per_cm3": {"300 K": 3e+20, "600 K": 4e+20, "900 K": 5e+20}, "seebeck_coefficient_at_that_power_factor_microvolt_per_K": {"300 K": -153, "600 K": -193, "900 K": -200}, "gap_of_these_bands_eV": 5.03}, "ground_state": {"method": "r²SCAN", "program": "dft", "energy_above_hull_meV_per_atom": 53, "magnetic_order": "none"}, "notes_on_the_results": {"notes": ["The bands have a gap of 5.03 eV, against a gap of 5.09 eV without spin–orbit coupling.", "Within 0.3 eV of their bottom, the conduction bands have minima at the zone-boundary point k = (0.5, 0.5, 0) (2 valleys) and at the zone-boundary point k = (0.5, 0, 0.5) (4 valleys, 0.11 eV higher). Here k is in the reciprocal axes of the conventional cell. Valleys with a barrier of under 15 meV between them count as one."]}, "run_times": {"this_property": ["r²SCAN+SOC single point with band energies, 2 runs (15 atoms, 32 k-points): 10 s (bands at 28 k-points) and 58 s (bands at 93 k-points) on 16 vCPUs (Intel Xeon).", "BoltzTraP2, band interpolation and Boltzmann transport (15 atoms, 6 bands, 81 irreducible k-points): 4 s on 4 vCPUs (Intel Xeon).", "BoltzTraP2, band interpolation and search for valleys (15 atoms, 6 bands, 81 irreducible k-points): 2 s on 4 vCPUs (Intel Xeon).", "Together these used 19 vCPU-minutes."]}}